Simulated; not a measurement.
{"formula": "CaFeO2I", "space_group": "C2/m", "property": "magnetic ground state among collinear orders", "method": {"name": "r²SCAN+U (U = 2.5 eV on Fe)", "program": "dft", "known_error": "On oxides and halides with a U in our tests, it told rightly whether a magnet has a net moment or is an antiferromagnet in 158 of 184, missed measured ordered moments by 0.3 μB on average, and gave an order to 10 of 11 that really have none. Its competing phases and elements may have used any of our builds. Put on one zero, their energies agreed within 0.13 meV per atom in nine of ten, but about one magnetic run in fifty ended in another state."}, "notes": ["The moments are spins alone, and a site's is that within a sphere whose radius is about 0.4 of its atom's shortest bond.", "A label such as O1 counts that element's sites, in the structure's order.", "The values with spin–orbit coupling rest on a further run, with no atom moved and the spins started along c. All the others leave it out.", "In our tests on oxides, the gap in r²SCAN with a U missed measured ones by 0.5 eV on average, and was about as often too wide as too narrow."], "caution": "Some of these results are doubtful; see the notes after them.", "structure": {"cell": {"a": 9.971, "b": 3.955, "c": 10.973, "beta": 100.94}, "sites": [["Ca", "4i", 0.0919, 0, 0.2239], ["Fe", "4i", 0.3618, 0, 0.0001], ["O", "4i", 0.1769, 0, 0.036], ["O", "4i", 0.4802, 0, 0.8731], ["I", "4i", 0.1712, 0, 0.6522]], "relaxed_in": "r²SCAN+U (U = 2.5 eV on Fe)", "starting_structure": "a calculated one from the Open Quantum Materials Database"}, "values": {"magnetic_order": "antiferromagnetic", "kind_of_order_is_decided_in_this_method": true, "net_moment_μB_per_formula_unit": 0.0, "site_moments_μB": {"Fe": [3.81, -3.81], "O1": [0.11, -0.11], "O2": [0.05, -0.05]}, "with_spin_orbit": {"sizes_of_spin_moments_μB": {"Fe": 3.81}}, "without_it_on_the_same_k_points": {"sizes_of_spin_moments_μB": {"Fe": 3.81}}, "list_of_orders": [{"order": "spins opposed in all of the Fe–Fe pairs at 2.82 Å, half at 2.98 Å, all at 3.96 Å, all at 7.26 Å and none at 10.61 Å", "energy_meV_per_magnetic_atom": -91}, {"order": "the ground state's order (spins opposed in all of the Fe–Fe pairs at 2.82 Å, half at 2.98 Å, all at 3.96 Å, none at 7.26 Å and all at 10.61 Å)", "energy_meV_per_magnetic_atom": -91}, {"order": "spins opposed in all of the Fe–Fe pairs at 2.82 Å, half at 2.98 Å, all at 3.96 Å, none at 7.26 Å and none at 10.61 Å", "energy_meV_per_magnetic_atom": -91}, {"order": "spins opposed in none of the Fe–Fe pairs at 2.82 Å, half at 2.98 Å, all at 3.96 Å, all at 7.26 Å and none at 10.61 Å", "energy_meV_per_magnetic_atom": -75}, {"order": "parallel spins", "energy_meV_per_magnetic_atom": 0}]}, "ground_state": {"method": "r²SCAN+U", "program": "dft", "energy_above_hull_meV_per_atom": 28}, "notes_on_the_results": {"notes": ["By their coarse meshes of k-points, the list's energies can be several meV off.", "The crystal's relaxation moved far from the starting structure.", "Spins are opposed in all of the Fe–Fe pairs at 2.76 Å and in half at 2.98 Å. The spins form (110) layers 1.0 to 2.7 Å apart, two up and two down. The pairs that O bridges at over 140° are Fe–O–Fe at 3.96 Å (152°), all opposed.", "This is the lowest state found from 19 collinear starts. The list's distances and energies, per Fe, are from rougher runs with fewer k-points, on the structure relaxed from parallel spins. With the two compared states relaxed and with the full k-points, this state lies 100 meV per Fe below parallel spins. The order that is lowest in the list has no final run to set against this one, so the pattern of the opposed spins is in doubt. The list leaves out further states, from −75 up."]}}